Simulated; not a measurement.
{"formula": "MgPdZn4", "space_group": "F-43m", "property": "optical response and colour of a metal", "method": {"name": "r²SCAN", "program": "dft", "known_error": "In our tests on 21 metals, its reflectance near 633 nm missed the measured one by 4 percentage points in the median, but by 19 to 28 in copper, TiN and AuAl₂, and in an earlier test by 38 in VN."}, "notes": ["The spectrum is that of independent particles, without local fields or spin–orbit coupling. The free electrons' damping isn't calculated, but taken as 0.1 eV. The transitions between bands are smeared by 0.1 eV, and their lifetimes, which would smooth peaks and dips, are left out.", "A reflectance is a flat surface's at normal incidence, and the colour is that of its mirror reflection in daylight. They and ε are means over polarisations. The film is free-standing and has that mean ε, and the sunlight is AM1.5G. The sphere is far smaller than the wavelength, and a value for a range is a mean over photon energy. The dip is the lowest clear local minimum from 390 to 750 nm, and its place is only rough.", "The lowest plasmon is taken as the first energy at which ε₁ rises through zero with an ε₂ under 2, or under 5 if that zero is sharp. The strongest peak of energy loss can lie far higher. Over 8 eV ε₁ often grazes zero, so the plasmon can be many eV wide, and another zero could have counted. Its energy hasn't been tested against measurement."], "values": {"unscreened_plasma_energy_of_free_electrons_eV": 3.99, "lowest_plasmon_eV": 13.04, "interband_onset_eV": 0.49, "reflectance_percent": {"450 nm": 63, "550 nm": 61, "633 nm": 58, "650 nm": 57}, "permittivity_at_633_nm": {"ε1": 7.5, "ε2": 32}, "dip_in_reflectance": {"wavelength_nm": 690, "reflectance_percent": 57}, "interband_ε2": {"0.5 eV": 1.2, "0.75 eV": 13, "1 eV": 38, "1.25 eV": 51, "1.5 eV": 35, "2 eV": 33, "3 eV": 19, "5 eV": 6.4}, "colour_CIELAB": {"L*": 82, "a*": 0, "b*": -2, "C*": 3}, "sunlight_absorbed_by_an_opaque_piece_percent": 40, "daylight_through_a_10_nm_film_percent": 13, "absorption_of_a_small_sphere_in_water_um2_per_um3": {"400 to 700 nm": 9.6, "700 to 1350 nm": 3.3}, "mean_interband_ε2_from_800_to_2500_nm": 30}, "structure": {"cell": {"a": 7.033}, "sites": [["Mg", "4a", 0, 0, 0], ["Pd", "4c", 0.25, 0.25, 0.25], ["Zn", "16e", 0.6244, 0.6244, 0.6244]], "relaxed_in": "r²SCAN", "starting_structure": "a calculated one from the Alexandria database"}, "ground_state": {"method": "r²SCAN", "program": "dft", "energy_above_hull_meV_per_atom": 27, "magnetic_order": "none"}, "notes_on_the_results": {"notes": ["The mean ε₁ first rises through zero at 0.56 eV, but with an ε₂ of 12 that is too damped to count as a plasmon. The lowest zero that is sharp, or has little loss, is the plasmon at 13.04 eV.", "Up to 8 eV, the mean ε₂ of the transitions between bands has a local peak of 52 at 1.2 eV. It first reaches 1 at 0.49 eV. A clear window, in which it stays under 1 just above the plasmon, is looked for only where the plasmon lies under 5 eV.", "Between 0.5 and 5 eV, a small sphere of it in water absorbs with its most prominent peak at 0.55 eV, where its cross-section for each volume is 4.9 μm² per μm³ and ε is −3.1 + 12i. By 5 eV that cross-section has risen further, to 81. The sphere's plasmon needs ε₁ near −3.5 and a small ε₂."]}, "run_times": {"this_property": ["r²SCAN single point with independent-particle optics (6 atoms, 9×9×9 k-mesh, 72 bands, k·p interpolation between the k-points): 23 s on 4 vCPUs (AMD EPYC)."]}}